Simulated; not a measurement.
{"formula": "K2FeIrO6", "space_group": "Fm-3m", "property": "magnetic ground state among collinear orders", "method": {"name": "r²SCAN+U (U = 2.5 eV on Fe)", "program": "The DFT code, and the DFT code for spin–orbit coupling, in r²SCAN's locally collinear form", "known_error": "On oxides and halides with a U in our tests, it told rightly whether a magnet has a net moment or is an antiferromagnet in 158 of 184, missed measured ordered moments by 0.3 μB on average, and gave an order to 10 of 11 that really have none. Its competing phases and elements may have used any of our builds. Put on one zero, their energies agreed within 0.13 meV per atom in nine of ten, but about one magnetic run in fifty ended in another state."}, "notes": ["The moments are spins alone, and a site's is that within a sphere whose radius is about 0.4 of its atom's shortest bond. That holds only a third to three quarters of a 4d or 5d ion's spin.", "The values with spin–orbit coupling rest on a further run, with no atom moved and the spins started along c. All the others leave it out.", "The magnetic orders were compared without spin–orbit coupling, which is strong on Ir, and can change which is lowest."], "caution": "Some of these results are doubtful; see the notes after them.", "values": {"magnetic_order": "antiferromagnetic", "kind_of_order_is_decided_in_this_method": true, "net_moment_μB_per_formula_unit": 0.0, "site_moments_μB": {"Fe": [3.91, -3.91], "Ir": [0.57, -0.57], "O": [0.21, -0.21, 0.04, -0.04]}, "with_spin_orbit": {"sizes_of_spin_moments_μB": {"Fe": 3.92, "Ir": 0.49, "O": {"from": 0.05, "to": 0.2}}}, "without_it_on_the_same_k_points": {"sizes_of_spin_moments_μB": {"Fe": 3.92, "Ir": 0.57, "O": {"from": 0.04, "to": 0.21}}}, "list_of_orders": [{"order": "the ground state's order (spins opposed in half of the Fe–Fe pairs at 5.54 Å)", "energy_meV_per_magnetic_atom": -3.6}, {"order": "parallel spins on Fe with Ir opposed", "energy_meV_per_magnetic_atom": 0}, {"order": "spins opposed in 2/3 of the Fe–Fe pairs at 5.54 Å", "energy_meV_per_magnetic_atom": 23}, {"order": "no moments", "energy_meV_per_magnetic_atom": 1395}]}, "structure": {"cell": {"a": 7.833}, "sites": [["K", "8c", 0.25, 0.25, 0.25], ["Fe", "4a", 0, 0, 0], ["Ir", "4b", 0.5, 0.5, 0.5], ["O", "24e", 0.2576, 0, 0]], "relaxed_in": "r²SCAN+U (U = 2.5 eV on Fe)", "starting_structure": "a calculated one from the Open Quantum Materials Database"}, "ground_state": {"method": "r²SCAN+U", "program": "The DFT code, and the DFT code for spin–orbit coupling, in r²SCAN's locally collinear form", "energy_above_hull_meV_per_atom": 40}, "notes_on_the_results": {"notes": ["By their coarse meshes of k-points, the list's energies can be several meV off.", "Spins are opposed in half of the Fe–Ir pairs at 3.92 Å and in half of the Fe–Fe pairs at 5.54 Å. The spins form (111) layers 2.3 Å apart, two up and two down. The pairs that O bridges at over 140° are Fe–O–Ir at 3.92 Å (180°), half opposed.", "This is the lowest state found from 16 collinear starts. The list's distances and energies, per Fe or Ir atom, are from rougher runs with fewer k-points, on the structure relaxed from parallel spins. With the two compared states relaxed and with the full k-points, this state lies 11.9 meV per Fe or Ir atom below the state whose large Fe spins are parallel. The list leaves out further states, from +45 up.", "In its magnetic order, a distortion shifts atoms by up to 0.07 Å, which is averaged out in the structure that is given. Before that averaging, Fe has 6 O (3 at 1.97 and 3 at 2.07 Å).", "The electrons with a U may settle in several states, and this is the lowest that a search found in this cell.", "The crystal comes out as a metal with its U, which suits insulators: a U favours moments, and an order of charges or orbitals that would open a gap can be missed.", "That build's U acts on slightly different orbitals, and its runs started from the ground state's moments, but not from its filling of the orbitals. The spins' common axis was held where it started, and another may be lower in energy. Of the runs with and without the coupling, the DFT code warned, as it usually does for a metal with a U, that a state with another order of spins, orbitals or charges may be lower and have a gap.", "With spin–orbit coupling, Ir's spin density can point many ways within each atom, and r²SCAN has no unique form for that. The run with it takes the locally collinear form, which follows the spin's direction at each point. The gap and Ir's spin can depend strongly on that choice, and on the code. The projected form, which is the DFT code's default and takes only the spin along one axis, tends to give narrower gaps, and the multicollinear form wider ones. None is known to be the most accurate.", "The integral of the spin density's size, whatever its direction, is 5.89 μB per formula unit with the coupling and 6.01 without it."]}}